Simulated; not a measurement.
{"formula": "LaPtGa", "space_group": "P-6m2", "property": "optical response and colour of a metal", "method": {"name": "r²SCAN", "program": "dft", "known_error": "In our tests on 21 metals, its reflectance near 633 nm missed the measured one by 4 percentage points in the median, but by 19 to 28 in copper, TiN and AuAl₂, and in an earlier test by 38 in VN."}, "notes": ["The spectrum is that of independent particles, without local fields or spin–orbit coupling. The free electrons' damping isn't calculated, but taken as 0.1 eV. The transitions between bands are smeared by 0.1 eV, and their lifetimes, which would smooth peaks and dips, are left out.", "A reflectance is a flat surface's at normal incidence, and the colour is that of its mirror reflection in daylight. They and ε are means over polarisations. The film is free-standing and has that mean ε, and the sunlight is AM1.5G. The sphere is far smaller than the wavelength, and a value for a range is a mean over photon energy. The dip is the lowest clear local minimum from 390 to 750 nm, and its place is only rough.", "r²SCAN misplaces the f levels of La, so the transitions from or to them are unreliable.", "The lowest plasmon is taken as the first energy at which ε₁ rises through zero with an ε₂ under 2, or under 5 if that zero is sharp. The strongest peak of energy loss can lie far higher. Over 8 eV ε₁ often grazes zero, so the plasmon can be many eV wide, and another zero could have counted. Its energy hasn't been tested against measurement."], "caution": "The crystal's structure or ground state is in some doubt; see the notes after the results.", "structure": {"cell": {"a": 4.441, "c": 4.014}, "sites": [["La", "1a", 0, 0, 0], ["Pt", "1d", "1/3", "2/3", 0.5], ["Ga", "1f", "2/3", "1/3", 0.5]], "relaxed_in": "r²SCAN", "starting_structure": "a calculated one from the Alexandria database"}, "values": {"unscreened_plasma_energy_of_free_electrons_eV": 4.6, "least_unscreened_plasma_energy_over_polarisations_eV": 4.32, "polarisation_of_plasmon_and_onset": "none, as they are those of the mean ε", "lowest_plasmon_eV": 12.23, "interband_onset_eV": null, "reflectance_percent": {"450 nm": 46, "550 nm": 47, "633 nm": 61, "650 nm": 61}, "permittivity_at_633_nm": {"ε1": -8.3, "ε2": 12}, "dip_in_reflectance": {"wavelength_nm": 520, "reflectance_percent": 40}, "interband_ε2": {"0.5 eV": 30, "0.75 eV": 53, "1 eV": 59, "1.25 eV": 20, "1.5 eV": 17, "2 eV": 11, "3 eV": 9.6, "5 eV": 6.7}, "plasmonic_quality_−ε1/ε2_at_633_nm": 0.69, "colour_CIELAB": {"L*": 75, "a*": 11, "b*": 4, "C*": 12}, "sunlight_absorbed_by_an_opaque_piece_percent": 40, "daylight_through_a_10_nm_film_percent": 45, "width_of_hyperbolic_range_eV": 0.0, "absorption_of_a_small_sphere_in_water_um2_per_um3": {"400 to 700 nm": 23, "700 to 1350 nm": 6.1}, "mean_interband_ε2_from_800_to_2500_nm": 38}, "ground_state": {"method": "r²SCAN", "program": "dft", "energy_above_hull_meV_per_atom": 26, "magnetic_order": "none"}, "notes_on_the_results": {"notes": ["The free electrons' plasma energy is 4.60 eV (4.7 across c and 4.3 along c). The mean ε₁ first rises through zero at 0.64 eV, but with an ε₂ of 47 that is too damped to count as a plasmon. The lowest zero that is sharp, or has little loss, is the plasmon at 12.23 eV. By axis, the lowest plasmons are: none under 8 eV (a zero at 0.62 eV is too damped) across c and 6.49 eV (a zero at 0.71 eV is too damped) along c.", "Up to 8 eV, the mean ε₂ of the transitions between bands has local peaks of 73 at 0.9 eV, 11 at 2.8 eV and 7.1 at 5.6 eV. It is already over 1 at 0.3 eV, the lowest energy that is looked at, so no onset is given. A clear window, in which it stays under 1 just above the plasmon, is looked for only where the plasmon lies under 5 eV.", "At 633 nm, by axis, ε is −12 + 13i across c and −1.6 + 9.0i along c. Depending on the polarisation, it reflects 69% across c and 45% along c, a contrast of 24 points.", "Between 0.5 and 5 eV, a small sphere of it in water absorbs with its most prominent peak at 2.30 eV, where its cross-section for each volume is 26 μm² per μm³ and ε is −4.2 + 7.7i for the polarisation that absorbs most. By 5 eV that cross-section has risen further, to 73. The sphere's plasmon needs ε₁ near −3.5 and a small ε₂.", "From 6.50 eV to 8 eV, the highest that is looked at, ε₁ is negative for one polarisation and positive for another, and that is the widest of several such stretches. But to count as hyperbolic it has to be larger in size than ε₂ in both, and no such range is 0.05 eV wide. Within that stretch it comes nearest at 6.63 eV, where ε is −1.5 + 4.1i across c and 1.0 + 2.6i along c.", "The remaining notes are on the crystal's structure and ground state.", "The crystal lies 26 meV per atom above another structure of this formula, one from the Materials Project in space group Pnma."]}, "run_times": {"this_property": ["r²SCAN single point with independent-particle optics (3 atoms, 1,100 k-points, 59 bands, k·p interpolation between the k-points): 60 s on 4 vCPUs (Intel Xeon)."]}}